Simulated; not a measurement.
{"formula": "NH4Co(HCO2)Cl2", "space_group": "C2/c", "property": "dielectric response", "method": {"name": "r²SCAN+U+rVV10 (U = 2.3 eV on Co) finite displacements for the vibrations and the Born charges, by forces and Berry phases, and HSE06 perturbation theory for the electronic permittivity, at 0 K, in its magnetic order", "program": "dft", "known_error": "In our tests of this method on magnetic insulators in which HSE06 gave a value, most of them with a U, the electronic permittivity was typically 5% from the measured one (12 crystals, whose mean errors reached 10%), and the static one typically 7% (15, many measured at room temperature, whose mean errors reached 21%), but no tested crystal was molecular or hydrogen-bonded or was made of layers or chains."}, "notes": ["Perturbation theory here doesn't take r²SCAN with spin, so the electronic permittivity is HSE06's, on the same structure.", "Harmonic stretches of bonds to H lie several per cent above the real ones.", "Any group that turns in the real crystal, and would add to the static permittivity, is held here in one orientation.", "The indices and the reflectance, at normal incidence, hold well below the gap and above the vibrations, and the polarisability is by Clausius and Mossotti's relation. A single permittivity is a mean over directions, and the single index and the reflectance follow from the mean electronic permittivity. The principal indices are listed lowest first, and the birefringence is their spread.", "Tensors have x along a and y in the plane of a and b, and a Born tensor is that of the atom at its site's listed position, with a row for each direction of the field. An element's sites are numbered in the structure's order.", "The listed frequencies are harmonic, at Γ and transverse, with each degenerate set given once. Stability away from Γ wasn't calculated.", "The remaining notes are on the crystal's structure and ground state.", "In our tests on oxides, the gap in r²SCAN with a U missed measured ones by 0.5 eV on average, and was about as often too wide as too narrow.", "r²SCAN+U+rVV10 can choose the wrong magnetic order, or give one to a crystal that really has none."], "caution": "Some of these results are doubtful; see the notes after them.", "values": {"static_permittivity": 5.66, "electronic_permittivity": 2.72, "ionic_permittivity": 2.93, "refractive_index": 1.65, "principal_refractive_indices": [1.589, 1.609, 1.748], "birefringence": 0.16, "reflectance_below_the_gap": 0.06, "electronic_polarisability_Å3_per_formula_unit": 12.1, "static_permittivity_tensor": [[5.55, 0, -0.92], [0, 4.72, 0], [-0.92, 0, 6.7]], "electronic_permittivity_tensor": [[2.61, 0, -0.19], [0, 2.59, 0], [-0.19, 0, 2.97]], "born_charges_e": [{"site": "N", "mean": -0.79, "tensor": [[-0.54, 0, 0.16], [0, -0.83, 0], [0.16, 0, -0.98]]}, {"site": "H1", "mean": 0.05, "tensor": [[0.26, 0, 0], [0, -0.1, 0], [0.04, 0, 0.01]]}, {"site": "H2", "mean": 0.61, "tensor": [[0.29, 0.15, -0.19], [0.12, 0.64, -0.4], [-0.18, -0.41, 0.9]]}, {"site": "H3", "mean": 0.47, "tensor": [[0.54, 0.29, 0.02], [0.25, 0.49, 0], [-0.02, -0.01, 0.37]]}, {"site": "Co", "mean": 2.05, "tensor": [[1.89, 0.12, -0.23], [0.01, 1.79, -0.09], [-0.2, -0.28, 2.46]]}, {"site": "C", "mean": 1.57, "tensor": [[0.67, 0, -1.12], [0, 1.18, 0], [-1.09, 0, 2.87]]}, {"site": "O", "mean": -1.47, "tensor": [[-0.8, 0.3, 0.68], [0.04, -1.41, -0.22], [0.66, -0.65, -2.19]]}, {"site": "Cl", "mean": -1.05, "tensor": [[-1.16, -0.04, 0.09], [-0.1, -0.74, -0.08], [0.09, -0.06, -1.25]]}], "infrared_active_frequencies_cm-1": [93, 94, 109, 135, 139, 157, 166, 175, 179, 200, 211, 229, 236, 240, 257, 273, 306, 326, 343, 358, 489, 782, 1049, 1373, 1423, 1428, 1483, 1485, 1576, 1700, 1744, 3038, 3122, 3136, 3375, 3407], "permittivity_that_each_adds": [0.02, 0.0, 0.11, 0.38, 0.12, 0.17, 0.03, 0.01, 0.17, 0.17, 0.6, 0.31, 0.03, 0.26, 0.04, 0.09, 0.11, 0.08, 0.03, 0.02, 0.0, 0.01, 0.0, 0.01, 0.0, 0.02, 0.01, 0.02, 0.07, 0.0, 0.0, 0.0, 0.02, 0.01, 0.01, 0.01], "other_optical_frequencies_cm-1": [11, 105, 122, 138, 144, 150, 155, 186, 192, 201, 211, 236, 282, 293, 300, 330, 332, 490, 774, 1049, 1370, 1425, 1443, 1481, 1493, 1577, 1703, 1745, 3038, 3122, 3127, 3373, 3403], "highest_polar_longitudinal_frequency_cm-1": 3421}, "structure": {"cell": {"a": 7.564, "b": 11.293, "c": 6.82, "beta": 108.15}, "sites": [["N", "4e", 0, 0.3223, 0.25], ["H", "4e", 0, 0.6767, 0.25], ["H", "8f", 0.0191, 0.2698, 0.3797], ["H", "8f", 0.1127, 0.3763, 0.2677], ["Co", "4a", 0, 0, 0], ["C", "4e", 0, 0.7739, 0.25], ["O", "8f", 0.0137, 0.1762, 0.5901], ["Cl", "8f", 0.2347, 0.0443, 0.3315]], "relaxed_in": "r²SCAN+U+rVV10 (U = 2.3 eV on Co)", "starting_structure": "a calculated one from the Materials Project"}, "ground_state": {"method": "r²SCAN+U+rVV10", "program": "dft", "energy_above_hull_meV_per_atom": 51, "magnetic_order": "antiferromagnetic"}, "notes_on_the_results": {"notes": ["Of the 2.93 that the ions add to the mean permittivity, 0.60 comes from the vibration at 211 cm⁻¹ (kinetic energy 50% Co and 42% Cl), 0.38 from that at 135 cm⁻¹ (47% N, 23% Cl and 22% H) and 0.31 from that at 229 cm⁻¹ (28% Co, 28% O, 14% Cl and 14% H). The lowest vibration that adds 0.1 or more is at 109 cm⁻¹ (44% Co, 17% N, 15% Cl and 12% O), and adds 0.11. The polar vibrations' mean frequency, weighted by what each adds and taken over inverse squares, is 188 cm⁻¹.", "The lowest optical vibration's kinetic energy is 49% Cl, 30% O and 12% C, and the highest one's 92% H.", "The lowest frequency is too near zero to tell whether the crystal would distort, since for such a vibration a real one under 20 cm⁻¹ can't be told from an imaginary one.", "The structure's symmetry forbids piezoelectricity.", "For comparison, the crystal was relaxed again and calculated wholly in PBEsol, with a U of 3.32 eV on Co, without dispersion forces. Its volume there is 3.7% larger. Its gap on the k-mesh is then 2.60 eV. That gives a mean electronic permittivity of 2.92 and a static one of 5.79, with the lowest vibration at 29 cm⁻¹. That relaxation, and any run in PBEsol with phonons or Berry phases, count in this record's times, but not in its values."]}, "run_times": {"this_property": ["r²SCAN+U+rVV10 finite-difference Γ-point phonons with their ground state (24 atoms, 36 k-points, spin-polarised): 11 min on 16 vCPUs (AMD EPYC).", "r²SCAN+U+rVV10 single point with Berry-phase polarisation, 40 runs (24 atoms, 4×4×4 k-mesh, spin-polarised): 17 to 35 s each on 16 vCPUs, summing to 15 min.", "HSE06 single point (24 atoms, 12 k-points, spin-polarised): 33 s on 16 vCPUs (AMD EPYC).", "HSE06 DFPT permittivity and Born charges with their ground state (24 atoms, 12 k-points, further k-points of its own for the field's response, spin-polarised): 5.7 min on 16 vCPUs (Intel Xeon).", "PBEsol+U single point, 4 runs (24 atoms, spin-polarised): from 9 s (24 k-points, light settings) to 20 s (36 k-points) on 4 vCPUs (AMD EPYC), summing to 57 s.", "PBEsol+U search for the lowest filling of the orbitals, 2 runs (24 atoms, 12 k-points, spin-polarised, light settings): 16 to 67 s each on 4 vCPUs (AMD EPYC).", "PBEsol+U relaxation, 3 runs (24 atoms, spin-polarised): from 11 s (36 k-points, 2 steps) to 27 s (36 k-points, 11 steps) on 16 vCPUs (AMD EPYC), summing to 59 s.", "PBEsol+U single point with band energies, 2 runs (24 atoms, 144 k-points, spin-polarised): 20 s (bands at 36 k-points) and 30 s (bands at 133 k-points) on 16 vCPUs (AMD EPYC).", "PBEsol+U DFPT Γ-point phonons, permittivity and Born charges with their ground state (24 atoms, 60 k-points, 160-point k-mesh for the field's response in a reduced basis, 320-point k-mesh for the sum of the electric susceptibility, spin-polarised): 47 min on 16 vCPUs (AMD EPYC).", "Together these used 22 vCPU-hours."]}}